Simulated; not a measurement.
{"fragment": "AlH2I", "formula": "AlH2I", "face": "Mo(110)", "about": "Part of a network of reactions for the thermal atomic layer deposition of Mo on itself. The slab was cut from the crystal at rev-vdW-DF2's lattice (a = 3.149 Å), and is 6.7 Å thick, with its lowest 50% of atoms held. In rev-vdW-DF2's tests of this slab with Cl, CO and an adatom, a finer k-mesh than the energies' moved an energy of adsorption by up to 0.03 eV (1.5%), a wider cell (where the site was the same) by 0.02 eV (0.8%), and more held layers by 0.02 eV (0.9%), where the percentages are of those energies' mean size. ", "method": "Plane-wave PAW DFT. rev-vdW-DF2 made the structures and vibrations, from starts that learned potentials proposed, and r²SCAN+rVV10, optB88-vdW and RPBE are single points on those structures. optB88-vdW is close kin to rev-vdW-DF2, so their agreement shows little, and RPBE has no dispersion, so it binds large fragments too weakly. A star marks what is adsorbed. Each fragment is alone in its cell on a clean face, where a film that grows is crowded and rough. Energies are electronic, with no zero-point energy unless they say so. The slab is Mo64, with its lowest 32 atoms held, in a cell of 1.12 nm² by 25 Å, with a dipole correction. Its k-mesh is 2×2 shifted for structures and 3×3 for energies, which are extrapolated from a Gaussian smearing of 0.2 eV. Each energy had a search for lower electronic states. rev-vdW-DF2's also tested for a magnet, and the other methods have spin only where it found one. Free molecules and solids were relaxed in rev-vdW-DF2 too, in cells and meshes of their own, and each method has one cutoff for them and the slab. Atoms count as bonded within 1.22 times the sum of their covalent radii plus 0.1 Å, and hollows of different stacking aren't told apart. Wavenumbers are with the slab held still, so by the reduced mass the stretch of a bond to one of its atoms is too low, by up to about half where that atom is much the lighter.", "search": "The learned potential PET-MAD relaxed 40 starts, which were made by docking it at random sites. It then tried 16 changes to the lowest. Another learned potential relaxed 96 more starts. DFT relaxed 4 of the proposed structures.", "known_errors": ["Against 9 binding energies of H, O and small molecules on Ru, Rh and Ir, derived from measurements, the mean absolute error was 0.33 eV (29% of the mean size) in rev-vdW-DF2, 0.49 (43%) in r²SCAN+rVV10, 0.33 (29%) in optB88-vdW and 0.29 (25%) in RPBE. In rev-vdW-DF2, all of them were too strong. RPBE's error is mostly that of NH₃ and two alkanes, which it binds too weakly or not at all. In rev-vdW-DF2, 7 differences between them of over 0.2 eV (0.61 on average) were 25% off, and 100% had the right sign. So rev-vdW-DF2 missed our pass mark (0.2 eV and 25%, with differences under 50% off and 85% right in sign). Trends between faces are barely tested. No measured case had a halogen, a precursor or a large ligand, or was on Mo or a compound.", "In all 26 whole reactions that were checked against tabulated enthalpies (of metal halides, carbonyls and RuO₄), all four methods put the way from the gaseous precursor to the film too far uphill, by a mean 1.6 to 1.9 eV a molecule (47% to 57% of the mean size). Their spread doesn't show this error, and how it's shared among the steps is unknown.", "A random 75 early fragments were searched again, about three times as hard and from another seed. In rev-vdW-DF2 that found a state over 0.1 eV lower (3% of a mean formation energy) in 6 of them, by at most 0.8 eV. The larger ones among them had had about 50 to 65 starts on PET-MAD, where later ones have 112."], "first_starts_that_became_something_else_on_PET-MAD": {"Al* + 2 H* + I*": 19, "AlH* + H* + I*": 14, "AlH2* + I*": 3, "AlI* + 2 H*": 2, "others": 1}, "adsorption_energy_eV": {"reaction": "AlH2I(g) → AlH2I*", "rev-vdW-DF2": -3.75, "r²SCAN+rVV10": -4.12, "optB88-vdW": -3.62, "RPBE": -2.83, "range": "1.29 eV, 36% of their mean size (0.50 eV without RPBE)", "signs": "agree"}, "formation_energy_eV": {"reaction": "Al(solid) + HI(g) + 0.5 H2(g) → AlH2I*", "rev-vdW-DF2": -3.8, "r²SCAN+rVV10": -4.1, "optB88-vdW": -3.87, "RPBE": -2.94, "range": "1.16 eV, 32% of their mean size (0.30 eV without RPBE)", "signs": "agree"}, "desorption": {"about": "Whole, by detailed balance with an ideal gas, assuming that every collision sticks with no barrier, on 15 sites a nm². It may react sooner. The adsorbate's atoms vibrate harmonically on a rigid slab, with imaginary modes and those under 50 cm⁻¹ raised to that, which understates the entropy of what is loosely bound.", "°C": [200, 300, 400], "rev-vdW-DF2_zero_point_change_on_adsorbing_eV": 0.03, "free_energy_of_adsorption_at_10_Pa_eV": {"rev-vdW-DF2": [-2.46, -2.21, -1.96], "r²SCAN+rVV10": [-2.83, -2.58, -2.33], "optB88-vdW": [-2.34, -2.08, -1.83], "RPBE": [-1.54, -1.29, -1.04]}, "log10_rate_constant_per_s": {"rev-vdW-DF2": [-22.4, -15.6, -10.9], "r²SCAN+rVV10": [-26.4, -18.9, -13.7], "optB88-vdW": [-21.1, -14.5, -10.0], "RPBE": [-12.6, -7.6, -4.0], "range": [13.8, 11.3, 9.7], "range_without_RPBE": [5.3, 4.4, 3.7]}}, "in_rev-vdW-DF2": {"bonded": "Al to 3 Mo; H to 1 Mo; I to 3 Mo", "bonds_to_the_slab_Å": {"Al1–Mo(s)": [2.62, 2.66, 3.02], "H3–Mo(s)": [1.84], "I4–Mo(s)": [2.83, 2.88, 2.89]}, "own_bonds_Å": {"Al1–H2": 1.59, "Al1–H3": 1.8}, "bader_charge_e": -0.35, "bader_charges_e": {"Al1": 1.37, "H2": -0.69, "H3": -0.61, "I4": -0.41}, "work_function_eV": {"clean": 4.84, "with_it": 4.71}, "d_band_centre_of_the_bonded_atoms_when_clean_eV": -0.21, "largest_move_of_a_slab_atom_Å": 0.11, "wavenumbers_cm-1": "55 63 85 119 146 291 376 415 471 1017 1462 1862", "poses_and_their_eV_above_it_on_the_structures_mesh": [["Al to 3 Mo; H to 1 Mo; I to 3 Mo", 0.0], ["Al to 3 Mo; H to 1 Mo (×2); I to 1 Mo", 0.57], ["Al to 3 Mo; H to 1 Mo (×2)", 0.6]], "structure_Å": "Al1 0.00 0.00 2.21; H2 0.08 0.07 3.80; H3 -1.74 -0.26 1.83; I4 -0.90 3.17 2.33; Mo(s) -1.38 -0.49 0.04; Mo(s) 1.44 -0.47 0.01; Mo(s) 0.54 2.07 0.08; Mo(s) -2.30 2.16 0.01; Mo(s) -0.44 4.72 0.01"}, "notes_on_the_results": {"doubts": ["It is 0.57 eV higher in rev-vdW-DF2 in the lowest pose found with no bond past the usual limit."]}, "run_times": ["a search for a fragment's poses with the learned potential PET-MAD (68 atoms): 146 s on 16 vCPUs (AMD EPYC).", "relaxations with a learned potential, and not DFT (68 atoms): 11 s on one shared H100.", "rev-vdW-DF2 relaxation of a slab, 5 runs (64 to 68 atoms): 29 to 108 s each on 16 vCPUs (AMD EPYC, Intel Xeon).", "rev-vdW-DF2 single point on a slab, with a search for lower electronic states, 3 runs (64 to 68 atoms): 20 to 637 s each on 16 vCPUs (AMD EPYC, Intel Xeon).", "r²SCAN+rVV10 single point on a slab, with a search for lower electronic states, 2 runs (64 to 68 atoms): 166 to 259 s each on 16 vCPUs (AMD EPYC, Intel Xeon).", "optB88-vdW single point on a slab, with a search for lower electronic states, 2 runs (64 to 68 atoms): 41 to 51 s each on 16 vCPUs (AMD EPYC).", "RPBE single point on a slab, with a search for lower electronic states, 2 runs (64 to 68 atoms): 40 to 45 s each on 16 vCPUs (AMD EPYC).", "rev-vdW-DF2 force constants of an adsorbate by finite differences in the DFT code (68 atoms): 847 s on 16 vCPUs (Intel Xeon)."]}